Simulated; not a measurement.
{"formula": "TaNiRhIr", "space_group": "Pmmm", "property": "magnetic moments under pressure", "method": {"name": "r²SCAN, from cells of slightly less and more volume with the shape and atoms relaxed, at 0 K", "program": "dft", "known_error": "In our tests of r²SCAN on three strongly magnetic metals, the net moment's fall with pressure was within 12% of the measured one in two of them, but three times too small in YFe₂, and in 29 crystals whose d ln m/d ln V was 1 or more, another meta-GGA found no magnetic order in half, and typically differed by a factor of two in the rest."}, "notes": ["The values leave out spin–orbit coupling.", "The remaining notes are on the crystal's structure and ground state.", "r²SCAN can give a metal moments that are too large, or that the real one lacks, and can choose the wrong order."], "structure": {"cell": {"a": 3.692, "b": 3.882, "c": 3.876}, "sites": [["Ta", "1a", 0, 0, 0], ["Ni", "1g", 0, 0.5, 0.5], ["Rh", "1f", 0.5, 0.5, 0], ["Ir", "1d", 0.5, 0, 0.5]], "relaxed_in": "r²SCAN", "starting_structure": "a calculated one from the Alexandria database"}, "values": {"log_moment_slope_with_log_volume": 2.06, "hydrostatic_bulk_modulus_GPa": 283}, "ground_state": {"method": "r²SCAN", "program": "dft", "energy_above_hull_meV_per_atom": 17, "magnetic_order": "ferromagnetic"}, "notes_on_the_results": {"notes": ["With 2% less and more volume (steps of 0.02 in ln V), and the shape and atoms relaxed, in the same magnetic order, the pressure changes by +5.93 and −5.40 GPa, which is a bulk modulus of 283 GPa. Each 1% of volume changes a by 0.28%, b by 0.38% and c by 0.33%.", "The integral of the spin density's size, which is 0.27 μB per atom, changes by −4.25% when squeezed and by +3.98% when stretched, so d ln m/d ln V is 2.06. The net moment changes by −0.019 and +0.017 μB per formula unit."]}, "run_times": {"this_property": ["r²SCAN relaxation in a fixed cell, 6 runs (4 atoms, 3,744 k-points, spin-polarised, 1 step): 11 to 17 s each on 16 vCPUs (AMD EPYC), summing to 86 s."]}}